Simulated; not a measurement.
{"series": "Interstitial V at the dislocations of Si", "what_changes": "the dislocation", "about": "These values are gathered from the members' own records, and the series may have further members that aren't given here. A pair of members is compared in the methods that have both. The methods disagree on it if two put it in opposite orders, each by more than any stated margin, and it's otherwise too close to tell if one is within that margin. Signs are counted likewise. A percentage is null where the mean size is within the margin. Agreement between methods doesn't show that they're right.", "quantities": [{"quantity": "the binding energy at the best place found, with the Fermi level at mid-gap unless a note says otherwise, in eV (positive for attraction)", "methods_and_checks": ["Plane-wave PAW DFT, on periodic arrays of dislocations 1 to 4 nm apart. r²SCAN relaxed the structures, and the other methods are single points. This kind of calculation missed its small check against measurements. In Si, r²SCAN binds neutral O 44% and neutral B 90% more strongly than measured, and neutral Au 53% more weakly, though measurements average over sites. A weaker check of sites, mostly against images of nitride alloys, passed with 9 of 10: in eight cases in GaN, AlN and diamond (four from one experiment) r²SCAN puts the solute on the observed side of the core, as its size alone would, and in GaN it picks the dislocation that gathers more Al, but not the one that gathers more Mg. Binding energies in other hosts, and the charge levels, are unchecked."], "members": [{"member": "30° Shockley partial", "note": "Its charge is +1 at the core and +1 in the perfect crystal.", "r²SCAN": 0.12, "HSE06": 0.25, "dielectric-dependent r²SCAN hybrid": 0.18}, {"member": "90° Shockley partial (double period)", "note": "Its charge is +1 at the core and +1 in the perfect crystal.", "r²SCAN": 0.38, "HSE06": 0.43, "dielectric-dependent r²SCAN hybrid": 0.41}, {"member": "90° Shockley partial (single period)", "note": "Its charge is +1 at the core and +1 in the perfect crystal. Its record lists doubts.", "r²SCAN": 0.34, "HSE06": 0.39, "dielectric-dependent r²SCAN hybrid": 0.37}, {"member": "Frank partial of interstitial type", "note": "Its charge is 0 at the core and +1 in the perfect crystal.", "r²SCAN": 0.61, "HSE06": 0.49, "dielectric-dependent r²SCAN hybrid": 0.57}, {"member": "Frank partial of vacancy type", "note": "Its charge is +1 at the core and +1 in the perfect crystal.", "r²SCAN": 0.72, "HSE06": 0.61, "dielectric-dependent r²SCAN hybrid": 0.65}, {"member": "perfect 60° dislocation (glide set)", "note": "Its charge is +1 at the core and +1 in the perfect crystal. In r²SCAN the clean cell would itself take up charge at that Fermi level, so the neutral line isn't the true reference there.", "r²SCAN": 0.49, "HSE06": 0.35, "dielectric-dependent r²SCAN hybrid": 0.4}, {"member": "Lomer edge dislocation", "note": "Its charge is 0 at the core and +1 in the perfect crystal. Its record lists doubts.", "r²SCAN": 0.4, "HSE06": 0.32, "dielectric-dependent r²SCAN hybrid": 0.39}, {"member": "perfect screw dislocation (glide set)", "note": "Its charge is +1 at the core and +1 in the perfect crystal. Its record lists doubts.", "r²SCAN": 0.41, "HSE06": 0.49, "dielectric-dependent r²SCAN hybrid": 0.44}], "agreement": {"margin": 0.03, "all methods": {"on_each_member's_sign": {"agree": 8, "disagree": 0}, "on_each_pair's_order": {"agree": 19, "disagree": 4, "too_close_to_tell": 5}}, "HSE06 against r²SCAN": {"on_each_member's_sign": {"agree": 8, "disagree": 0}, "on_each_pair's_order": {"agree": 19, "disagree": 4, "too_close_to_tell": 5}, "mean_difference": -0.0175, "mean_absolute_difference_as_percent_of_the_mean_size": 21.9, "mean_absolute_difference_in_changes_between_members_as_percent_of_their_mean_size": 59.4}, "dielectric-dependent r²SCAN hybrid against r²SCAN": {"on_each_member's_sign": {"agree": 8, "disagree": 0}, "on_each_pair's_order": {"agree": 20, "disagree": 1, "too_close_to_tell": 7}, "mean_difference": -0.0075, "mean_absolute_difference_as_percent_of_the_mean_size": 10.4, "mean_absolute_difference_in_changes_between_members_as_percent_of_their_mean_size": 30.6}}}]}